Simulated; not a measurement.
{"formula": "CaIrAl6", "space_group": "P4/mmm", "property": "optical response and colour of a metal", "method": {"name": "r²SCAN", "program": "dft", "known_error": "In our tests on 21 metals, its reflectance near 633 nm missed the measured one by 4 percentage points in the median, but by 19 to 28 in copper, TiN and AuAl₂, and in an earlier test by 38 in VN."}, "notes": ["The spectrum is that of independent particles, without local fields or spin–orbit coupling. The free electrons' damping isn't calculated, but taken as 0.1 eV. The transitions between bands are smeared by 0.1 eV, and their lifetimes, which would smooth peaks and dips, are left out.", "A reflectance is a flat surface's at normal incidence, and the colour is that of its mirror reflection in daylight. They and ε are means over polarisations. The film is free-standing and has that mean ε, and the sunlight is AM1.5G. The sphere is far smaller than the wavelength, and a value for a range is a mean over photon energy. The dip is the lowest clear local minimum from 390 to 750 nm, and its place is only rough.", "The lowest plasmon is taken as the first energy at which ε₁ rises through zero with an ε₂ under 2, or under 5 if that zero is sharp. The strongest peak of energy loss can lie far higher. Over 8 eV ε₁ often grazes zero, so the plasmon can be many eV wide, and another zero could have counted. Its energy hasn't been tested against measurement."], "structure": {"cell": {"a": 4.216, "c": 8.663}, "sites": [["Ca", "1a", 0, 0, 0], ["Ir", "1b", 0, 0, 0.5], ["Al", "2h", 0.5, 0.5, 0.146], ["Al", "4i", 0, 0.5, 0.3397]], "relaxed_in": "r²SCAN", "starting_structure": "a calculated one from the Alexandria database"}, "values": {"unscreened_plasma_energy_of_free_electrons_eV": 5.25, "least_unscreened_plasma_energy_over_polarisations_eV": 4.43, "polarisation_of_plasmon_and_onset": "across c", "lowest_plasmon_eV": 15.37, "interband_onset_eV": null, "reflectance_percent": {"450 nm": 51, "550 nm": 50, "633 nm": 44, "650 nm": 47}, "permittivity_at_633_nm": {"ε1": -0.26, "ε2": 11}, "dip_in_reflectance": {"wavelength_nm": 620, "reflectance_percent": 44}, "interband_ε2": {"0.5 eV": 96, "0.75 eV": 50, "1 eV": 28, "1.25 eV": 17, "1.5 eV": 15, "2 eV": 12, "3 eV": 14, "5 eV": 5.5}, "plasmonic_quality_−ε1/ε2_at_633_nm": 0.02, "colour_CIELAB": {"L*": 75, "a*": -3, "b*": -2, "C*": 4}, "sunlight_absorbed_by_an_opaque_piece_percent": 37, "daylight_through_a_10_nm_film_percent": 29, "width_of_hyperbolic_range_eV": 0.0, "absorption_of_a_small_sphere_in_water_um2_per_um3": {"400 to 700 nm": 18, "700 to 1350 nm": 6.1}, "mean_interband_ε2_from_800_to_2500_nm": 37}, "ground_state": {"method": "r²SCAN", "program": "dft", "energy_above_hull_meV_per_atom": 72, "magnetic_order": "none"}, "notes_on_the_results": {"notes": ["The free electrons' plasma energy is 5.25 eV (5.6 across c and 4.4 along c). The plasmon is given for light polarised across c, where the crystal conducts best. That polarisation's ε₁ first rises through zero at 2.00 eV, but with an ε₂ of 14 that is too damped to count as a plasmon. The lowest zero that is sharp, or has little loss, is the plasmon at 15.37 eV.", "Up to 8 eV, the mean ε₂ of the transitions between bands has a local peak of 16 at 2.3 eV. For light polarised across c, the ε₂ of the transitions between bands is already over 1 at 0.3 eV, the lowest energy that is looked at, so no onset is given. A clear window, in which it stays under 1 just above the plasmon, is looked for only where the plasmon lies under 5 eV.", "At 633 nm, by axis, ε is −0.93 + 13i across c and 1.1 + 7.6i along c. Depending on the polarisation, it reflects 48% across c and 35% along c, a contrast of 13 points.", "Between 0.5 and 5 eV, a small sphere of it in water absorbs with its most prominent peak at 1.88 eV, where its cross-section for each volume is 21 μm² per μm³ and ε is −3.0 + 6.1i for the polarisation that absorbs most. By 5 eV that cross-section has risen further, to 96. The sphere's plasmon needs ε₁ near −3.5 and a small ε₂.", "From 2.18 eV to 2.56 eV, ε₁ is negative for one polarisation and positive for another, and that is the widest of several such stretches. But to count as hyperbolic it has to be larger in size than ε₂ in both, and no such range is 0.05 eV wide. Within that stretch it comes nearest at 2.33 eV, where ε is −1.3 + 16i across c and 1.3 + 16i along c."]}, "run_times": {"this_property": ["r²SCAN single point with independent-particle optics (8 atoms, 384 k-points, 192-point k-mesh for the optics, 79 bands, k·p interpolation between the k-points): 22 s on 4 vCPUs (AMD EPYC)."]}}